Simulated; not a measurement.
{"fragment": "H", "formula": "H", "covered_by": "Cl*, 6 in the cell, or 5.7 a nm²", "face": "δ-Ni₂Si(100)", "about": "Part of a network of reactions for the thermal atomic layer deposition of Ni2Si on itself. The slab was cut from the crystal at rev-vdW-DF2's lattice (a = 5.016, b = 3.715, c = 7.040 Å), and is 6.9 Å thick, with its lowest 44% of atoms held and Ni outermost. In rev-vdW-DF2 it had the lowest surface energy, by only 1 to 3%, of 57 endings of 9 low-index faces that aren't polar, each in its smallest cell, at chemical potentials midway between those of the film's equilibria with its two neighbouring solids. In rev-vdW-DF2's tests of this slab with Cl, CO and an adatom, a finer k-mesh than the energies' moved an energy of adsorption by up to 0.007 eV (0.5%), a wider cell (where the site was the same) by 0.009 eV (0.7%), and more held layers by 0.07 eV (5.0%), where the percentages are of those energies' mean size. The film is taken to be this form of the crystal, though it may grow in another, or be amorphous.", "method": "Plane-wave PAW DFT in our DFT code. rev-vdW-DF2 made the structures and vibrations, from starts that learned potentials proposed, and r²SCAN+rVV10, optB88-vdW and RPBE are single points on those structures. optB88-vdW is close kin to rev-vdW-DF2, so their agreement shows little. RPBE has no dispersion, so it binds large fragments too weakly, to the slab and to each other. A star marks what is adsorbed. Energies are electronic, with no zero-point energy unless they say so. PET-MAD ran with D3 dispersion. The slab is Ni48Si24, with its lowest 32 atoms held, in a cell of 1.05 nm² by 22.5 Å, with a dipole correction. Its k-mesh is 2×2 shifted for structures and 3×3 for energies, which are extrapolated from a Gaussian smearing of 0.2 eV. Each energy had a search for lower electronic states. rev-vdW-DF2's also tested for a magnet, and the other methods have spin only where it found one. In a bond or a structure the slab's atoms are marked (s) and the layer's (l), and z is from the slab's highest atom under the layer alone. Atoms count as bonded within 1.22 times the sum of their covalent radii plus 0.1 Å, and hollows of different stacking aren't told apart. Wavenumbers are with the slab held still, so by the reduced mass the stretch of a bond to one of its atoms is too low, by up to about half where that atom is much the lighter. The layer is held still too, so the stretch of a heavy atom's bond to one of its light atoms can be several times too low. The layer's copies are spectators, and whatever the equation names is added to them. Every structure has that same count, which stay whole on the slab but are arranged anew, and its energy is taken against the layer alone, as its own search arranged it, which needn't be the lowest way. What is added can squeeze the spectators into the rest of a small cell, which can cost more than on a wide face at this coverage. Only a metal atom that is added, bare or in a complex, may bond to spectators, and not if one of its ligands is their like. Any other bond to one counts as another species, and so as another step. Whether such a layer would form, or last at a process's temperature, isn't tested here.", "the_layer_alone_in_rev-vdW-DF2": {"copies_by_their_bonds": {"Cl to 2 Ni": 4, "Cl to 1 Ni and 1 Si": 2}}, "known_errors": ["Against 9 binding energies of H, O and small molecules on Ru, Rh and Ir, derived from measurements, the mean absolute error was 0.33 eV (29% of the mean size) in rev-vdW-DF2, 0.49 (43%) in r²SCAN+rVV10, 0.33 (29%) in optB88-vdW and 0.29 (25%) in RPBE. In rev-vdW-DF2, all of them were too strong. RPBE's error is mostly that of NH₃ and two alkanes, which it binds too weakly or not at all. In rev-vdW-DF2, 7 differences between them of over 0.2 eV (0.61 on average) were 25% off, and 100% had the right sign. So rev-vdW-DF2 missed our pass mark (0.2 eV and 25%, with differences under 50% off and 85% right in sign). Trends between faces are barely tested. No measured case had a halogen, a precursor or a large ligand, or was on Mo or a compound.", "That check is of clean faces. Among spectators only two values were checked, water's binding among O on Ru and CO's barrier to burning among O on Rh (with 0.44 of a layer, against the measured 0.5), and the mean absolute error was 0.18 eV (20% of the mean size) in rev-vdW-DF2, 0.33 (37%) in r²SCAN+rVV10, 0.18 (21%) in optB88-vdW and 0.27 (30%) in RPBE. These are too few for a pass.", "A lower arrangement may exist. A fragment that is no step's reactant has seldom had such a start.", "Of 161 random states and tops on covered faces, a search twice as long from another seed found one lower by over 0.1 eV for 29 (18%), by 1.12 eV at most, and only a higher one for 25. It found one for 1 of the 2 that had none.", "In 14 random cases with no spin in the narrower cells, VASP's r²SCAN+rVV10 gave the saddles' heights over their two ends within 0.008 eV of this program's on average (1.0% of their mean size), and 0.04 eV at worst."], "search": "The learned potential PET-MAD relaxed 64 starts, and then 32 changes to the lowest. Some were set aside, as it bonded to a spectator (6 starts). Another learned potential relaxed the lowest again. DFT relaxed 5 of the proposed structures.", "reaction": "0.5 H2(g) → H*", "its_energy_eV": {"covered": {"rev-vdW-DF2": -0.28, "r²SCAN+rVV10": -0.39, "optB88-vdW": -0.23, "RPBE": -0.15, "range": "0.24 eV, 91% of their mean size (0.16 eV without RPBE)", "signs": "agree"}, "clean": {"rev-vdW-DF2": -0.27, "r²SCAN+rVV10": -0.34, "optB88-vdW": -0.22, "RPBE": -0.18}}, "rise_from_the_clean_face_eV": {"rev-vdW-DF2": -0.01, "r²SCAN+rVV10": -0.05, "optB88-vdW": -0.01, "RPBE": 0.03, "range": "0.08 eV, of values near zero (0.04 eV without RPBE)", "signs": "too near zero to tell"}, "in_rev-vdW-DF2": {"bonded": "H to 2 Ni", "bonded_on_the_clean_face": "H to 2 Ni", "bonds_to_the_slab_Å": {"H1–Ni(s)": [1.64, 1.66]}, "bader_charge_e": -0.19, "work_function_eV": {"the_layer_alone": 5.86, "with_it": 5.81}, "wavenumbers_cm-1": "344 1044 1341", "to_the_nearest_spectators_Å": ["H1–Cl(l) 3.21", "H1–Cl(l) 3.77", "H1–Cl(l) 3.78"], "structure_Å": "H1 0.00 0.00 0.65; Ni(s) 0.64 0.68 -0.71; Ni(s) -0.99 -1.06 -0.12; Cl(l) -2.13 -2.28 1.42; Cl(l) -2.66 2.53 1.48; Cl(l) 2.85 -2.33 1.54"}, "run_times": ["a search for a fragment's layers with the learned potential PET-MAD (86 atoms): 2,637 s on 16 vCPUs (AMD EPYC).", "anneals by molecular dynamics, and relaxations with a learned potential, and not DFT (78 atoms): 63 s on one shared H100.", "relaxations with a learned potential, and not DFT, 2 runs (78 to 79 atoms): 1 to 2 s each on one shared H100.", "rev-vdW-DF2 relaxation of a slab in our DFT code, 9 runs (78 to 79 atoms): 50 to 98 s each on 16 vCPUs (AMD EPYC, Intel Xeon).", "rev-vdW-DF2 single point on a slab in our DFT code, with a search for lower electronic states, 3 runs (78 to 79 atoms): 32 to 512 s each on 16 vCPUs (AMD EPYC, Intel Xeon).", "a search for a fragment's poses with the learned potential PET-MAD (73 atoms): 54 s on 16 vCPUs (AMD EPYC).", "a search for a fragment's poses among spectators with the learned potential PET-MAD (79 atoms): 173 s on 16 vCPUs (AMD EPYC).", "r²SCAN+rVV10 single point on a slab in our DFT code, with a search for lower electronic states, 2 runs (78 to 79 atoms): 183 to 217 s each on 16 vCPUs (AMD EPYC, Intel Xeon).", "optB88-vdW single point on a slab in our DFT code, with a search for lower electronic states, 2 runs (78 to 79 atoms): 41 to 66 s each on 16 vCPUs (AMD EPYC, Intel Xeon).", "RPBE single point on a slab in our DFT code, with a search for lower electronic states, 2 runs (78 to 79 atoms): 48 to 54 s each on 16 vCPUs (AMD EPYC, Intel Xeon).", "rev-vdW-DF2 force constants of an adsorbate by finite differences in our DFT code (79 atoms): 170 s on 16 vCPUs (Intel Xeon)."]}